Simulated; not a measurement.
{"formula": "Ca2ScO3", "space_group": "Immm", "property": "electric field gradients and quadrupole couplings", "method": {"name": "r²SCAN", "program": "dft", "known_error": "In our tests on 74 crystals, 83 quadrupole couplings of various elements lay typically 10% from the measured ones, and within 25% four times in five, though small ones can be far off."}, "notes": ["The gradients are for atoms at rest. Vzz is the tensor's principal value of largest size. A coupling is the size of eQVzz/h, for the isotope's tabulated quadrupole moment Q (Stone, IAEA, INDC(NDS)-0833, 2021). A site's number counts its element's sites in the structure's order."], "caution": "Some of these results are doubtful; see the notes after them.", "structure": {"cell": {"a": 3.271, "b": 4.665, "c": 9.931}, "sites": [["Ca", "4i", 0, 0, 0.3322], ["Sc", "2a", 0, 0, 0], ["O", "2d", 0.5, 0, 0.5], ["O", "4j", 0.5, 0, 0.1519]], "relaxed_in": "r²SCAN", "starting_structure": "a calculated one from the Alexandria database"}, "values": {"sites": {"Ca": {"Vzz_1e21_V_per_m2": 1.12, "asymmetry": 0.66, "isotope": "43Ca", "quadrupole_coupling_size_MHz": 1.1, "highest_NQR_line_MHz": 0.225}, "Sc": {"Vzz_1e21_V_per_m2": 2.72, "asymmetry": 0.33, "Vzz_axis": "along b (towards a neighbouring O)", "isotope": "45Sc", "quadrupole_coupling_size_MHz": 14.4, "highest_NQR_line_MHz": 3.06}, "O1": {"Vzz_1e21_V_per_m2": 3.04, "asymmetry": 0.33, "isotope": "17O", "quadrupole_coupling_size_MHz": 1.88, "highest_NQR_line_MHz": 0.553}, "O2": {"Vzz_1e21_V_per_m2": -1.27, "asymmetry": 0.68, "isotope": "17O", "quadrupole_coupling_size_MHz": 0.787, "highest_NQR_line_MHz": 0.22}}}, "ground_state": {"method": "r²SCAN", "program": "dft", "energy_above_hull_meV_per_atom": 92, "magnetic_order": "none"}, "notes_on_the_results": {"notes": ["At Ca, O1 and O2, a coarser mesh of k-points may change the gradient by up to a quarter, or by 0.04 × 10²¹ V/m² where it is small."]}, "run_times": {"this_property": ["r²SCAN single point with electric field gradients (6 atoms, 5,184 k-points): 10 s on 16 vCPUs (AMD EPYC).", "r²SCAN single point with electric field gradients (6 atoms, 2,560 k-points): 21 s on 4 vCPUs (AMD EPYC).", "Together these used 4.1 vCPU-minutes."]}}